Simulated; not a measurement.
{"property": "XPS core-level shifts at a defect", "host": "rock-salt MgO", "formula": "MgO", "space_group": "Fm-3m", "defect": "B on a site of Mg next to B on a site of Mg", "symbol": "B_Mg–B_Mg(0)", "charge": 0, "series": ["Core-level shifts of B in rock-salt MgO", "Core-level shifts of the host's atoms around a guest on a site of Mg next to B on a site of Mg in rock-salt MgO"], "method": "Every value is calculated by DFT, and not measured, in the plane-wave PAW program VASP 6.6.1. The cell has 160 sites, on a lattice from r²SCAN in our DFT code, with one mean-value k-point, a cutoff of 410 eV and the PAW files B_GW, Mg_GW and O. The start is the lowest state of this charge in an earlier search of many sites, shapes and spins, in r²SCAN and HSE06. Its relaxation is in the meta-GGA r²SCAN, as a closed shell. That state's bonds, charges and core levels are used to choose at most three atoms, within 5.5 Å of the defect. On that structure, r²SCAN, the screened hybrid HSE06 and the GGA PBEsol give each one's binding energy as the difference of two total energies (ΔSCF), without and with a whole core hole. Its electron leaves the cell, the valence electrons relax, and the atoms and the other core electrons are held. The hole has no spin, and there is no spin–orbit coupling. Such an energy holds a constant of the PAW file, so only its shift is given, from a reference in the same supercell. Our own code aligns each cell with the perfect one by its far atoms' core levels, and takes out the potential of a charged defect's images, as Kumagai and Oba's point charges (Phys. Rev. B 89, 195205) in the crystal's calculated static permittivity. Bader charges are from critic2, with the smooth valence density summed in the whole density's basins, so they can differ from all-electron ones. The warm-ups start from neutral atoms' density, which in a charged cell draws a harmless warning from VASP's mixer (BRMIX).", "definitions": "A positive shift is to a higher binding energy. It's that between two peaks of one sample, with one Fermi level, in the limit of few defects. A defect that moves the Fermi level also moves all the peaks together, which isn't counted. A charged defect's own potential is counted, with no screening by free carriers or by a nearby defect of the other sign. The initial-state part is from the Kohn–Sham core level in the ground state, and the screening part is the rest, which is negative where the electrons screen the hole better than at the reference. The final state is the one that an SCF with a closed shell reached, and there are no satellites, widths or intensities. Few atoms lie beside a dilute defect, so a shift doesn't show that its peak could be seen. A small v is a vacancy.", "lab_check": "This method missed its lab check, whose mark was a mean miss of 25%. On 36 shifts of a host's atom with one or two known bonds changed, r²SCAN's mean miss was 0.63 eV, or 56% of the measured shifts' mean size (59% in HSE06 and 52% in PBEsol). Of the 34 that were measured at 0.3 eV or more, it gave 33 the right sign and 1 almost no shift, but it gave the smaller shift of Si–H in silicon the wrong sign. All are lines of O, C, Si, Ge or As, so no metal's line was checked, and none was measured at a lone defect in a bulk crystal. They are of the same bond at a surface, at an interface or in a film, where its strain, screening and charge differ. Our shift was too large in 13 of the 14 where our defect was charged (mostly O–H), and too small in 15 of the 22 where it was neutral. On 6 shifts between two forms of a guest, mostly in heavily doped or implanted samples, r²SCAN's mean miss was 2.55 eV (89%), with every sign right. Most of that miss is from two shifts in SiO₂ between forms of opposite charge, which it made about 2.5 times too large.", "known_error": "In our tests in r²SCAN, a cell about twice as large moved 35 shifts at 16 charged defects by a mean 0.02 eV (1.5% of their mean size) and at most 0.08, and 12 shifts at 6 neutral ones by a mean 0.04 eV (6%) and at most 0.15, at a deep defect in silicon. A cutoff of 600 eV with harder PAW files for the light elements moved 20 shifts by a mean 0.01 eV (0.7%). Like atoms' core levels in the perfect cells differ by up to 0.04 eV, and mostly by under 0.01, so a shift of under 0.1 eV means little. Searching 61 defects again, with three times the random moves, found a lower state at 7 of their 183 stable charges (4%).", "notes": ["In r²SCAN 0.43 electrons lie in Bader basins with no nucleus, in the vacancy or in bonds, and no atom's charge counts them.", "In our test on one pair of gas molecules, the frozen core of this PAW file for B made the B 1s shift 7% larger than all-electron ΔSCF's in PySCF.", "In our test on one pair of gas molecules, the frozen core of this PAW file for Mg made the Mg 2p shift 13% larger than all-electron ΔSCF's in PySCF."], "lines": [{"line": "B 1s", "atom": "B1", "which": "the defect's own B", "neighbours_in_r²SCAN": "3 O at 1.49 to 1.62 Å, 1 B at 1.61 Å and 3 Mg at 2.47 to 2.51 Å", "Bader_charge_in_r²SCAN_e": 1.73, "against": "the line of B_Mg(+1) in the same crystal", "shift_eV": {"r²SCAN": -3.33, "HSE06": -3.37, "PBEsol": -3.03}, "agreement_between_methods": "The three methods agree on the sign. They span 0.34 eV, or 10% of their mean size.", "parts_in_r²SCAN_eV": {"initial_state": -2.91, "screening": -0.42}, "alignment_and_images_included_in_r²SCAN_eV": -0.39, "reference_sites_in_r²SCAN": [{"neighbours": "3 O at 1.41 Å and 3 Mg at 2.44 Å", "Bader_charge_e": 2.34}]}, {"line": "O 1s", "atom": "O3", "which": "the O whose bonds the defect changes most, or one of several such, which is on or near a site of its own, 1.5 Å from the nearest part of the defect", "neighbours_in_r²SCAN": "1 B at 1.49 Å and 4 Mg at 1.98 to 2.29 Å", "Bader_charge_in_r²SCAN_e": -1.64, "against": "the line of O in the perfect crystal", "shift_eV": {"r²SCAN": 0.66, "HSE06": 0.67, "PBEsol": 0.64}, "agreement_between_methods": "The three methods agree on the sign. They span 0.03 eV, or 5% of their mean size.", "parts_in_r²SCAN_eV": {"initial_state": 0.52, "screening": 0.14}, "alignment_and_images_included_in_r²SCAN_eV": -0.05, "reference_sites_in_r²SCAN": [{"neighbours": "6 Mg at 2.10 Å", "Bader_charge_e": -1.67}]}, {"line": "Mg 2p", "atom": "Mg16", "which": "the Mg whose bonds the defect changes most, or one of several such, which is on or near a site of its own, 2.5 Å from the nearest part of the defect", "neighbours_in_r²SCAN": "6 O at 1.97 to 2.13 Å and 1 B at 2.48 Å", "Bader_charge_in_r²SCAN_e": 1.66, "against": "the line of Mg in the perfect crystal", "shift_eV": {"r²SCAN": -0.22, "HSE06": -0.24, "PBEsol": -0.22}, "agreement_between_methods": "The three methods agree on the sign. They span 0.02 eV, or 9% of their mean size.", "parts_in_r²SCAN_eV": {"initial_state": -0.18, "screening": -0.04}, "alignment_and_images_included_in_r²SCAN_eV": -0.05, "reference_sites_in_r²SCAN": [{"neighbours": "6 O at 2.10 Å", "Bader_charge_e": 1.67}]}], "structure_in_r²SCAN": {"shape": "One B lies 0.81 Å from a 6-fold site of Mg, with 3 O at 1.49 to 1.62 Å, 1 B at 1.61 Å and 3 Mg at 2.47 to 2.51 Å. One B lies 0.81 Å from a 6-fold site of Mg, with 3 O at 1.49 to 1.62 Å, 1 B at 1.61 Å and 3 Mg at 2.47 to 2.51 Å. A 6-fold site of Mg is empty, 3.06 Å from the B and 3.06 Å from the B. Those two atoms are 1.61 Å apart.", "largest_force_eV_per_Å": 0.02, "triplet_above_the_closed_shell_at_this_structure_and_k_point_eV": 5.16, "nearest_and_most_shifted_atoms": {"columns": "atom, x, y and z (Å from the defect's middle), Bader charge (e), and initial-state shift (eV; B 1s, Mg 2p and O 1s) from its own site in the perfect crystal, or for one of the defect's own atoms from its reference", "rows": ["B1 0.441 1.174 0.217 +1.73 -2.91", "B2 -0.441 0.218 1.174 +1.75 -2.92", "O3 0.161 0.981 -1.233 -1.64 +0.52", "O4 -0.160 -1.232 0.980 -1.64 +0.52", "O5 1.978 0.857 0.572 -1.64 +1.04", "O6 -1.979 0.573 0.857 -1.64 +1.04", "O7 -0.135 0.605 2.712 -1.64 +1.01", "O8 0.132 2.714 0.605 -1.65 +1.01", "O9 -2.225 -1.389 -1.355 -1.64 -0.80", "O10 2.228 -1.363 -1.389 -1.64 -0.80", "O11 0.000 -3.621 -1.367 -1.64 -0.86", "O12 0.017 -1.368 -3.623 -1.64 -0.86", "Mg13 2.168 0.676 -1.482 +1.66 -0.15", "Mg14 -2.169 -1.484 0.680 +1.66 -0.15", "Mg15 0.039 2.936 -1.481 +1.66 -0.17", "Mg16 -0.038 -1.482 2.935 +1.66 -0.18"]}, "references": {"B_Mg(+1)": "One B lies 0.91 Å from a 6-fold site of Mg, with 3 O at 1.41 Å and 3 Mg at 2.44 Å."}, "primitive_cell_Å": ["2.1019 -2.1019 0.0000", "-2.1019 0.0000 -2.1019", "2.1019 2.1019 0.0000"], "supercell_matrix": [[1, 4, 5], [-1, -2, 3], [3, -2, -1]], "nearest_image_Å": 12.6}, "run_times": ["r²SCAN relaxation in VASP, with core levels and a triplet's single point, 2 runs (160 atoms): 546 to 821 s each on 16 vCPUs (AMD EPYC, Intel Xeon).", "r²SCAN relaxation of the perfect cell in VASP, with core levels and Bader charges (160 atoms): 262 s on 16 vCPUs (AMD EPYC).", "r²SCAN single point in VASP, and its Bader charges in critic2, 3 runs (160 atoms): 145 to 300 s each on 16 vCPUs (AMD EPYC, Intel Xeon).", "r²SCAN single points without a core hole and with each, in VASP, from a semilocal warm-up, 4 runs (160 atoms): 244 to 542 s each on 16 vCPUs (AMD EPYC).", "HSE06 single point without a core hole, in VASP, from a semilocal warm-up, 3 runs (160 atoms): 462 to 763 s each on 16 vCPUs (AMD EPYC).", "HSE06 single point with a core hole, in VASP, from a semilocal warm-up, 6 runs (160 atoms): 384 to 1,100 s each on 16 vCPUs (AMD EPYC, Intel Xeon).", "PBEsol single points without a core hole and with each, in VASP, from a semilocal warm-up, 4 runs (160 atoms): 109 to 241 s each on 16 vCPUs (AMD EPYC, Intel Xeon).", "PBEsol single point without a core hole, in VASP, from a semilocal warm-up (160 atoms): 59 s on 16 vCPUs (AMD EPYC)."]}